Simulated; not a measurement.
{"formula": "Ag2IF", "space_group": "Cmce", "property": "orbital make-up of the electronic states", "method": {"name": "r²SCAN+rVV10, with Löwdin's projections of the states", "program": "our DFT code", "known_error": "In our tests on 61 crystals, our DFT code and VASP agreed within 0.05 eV on a centre and 1 point on a share nine times in ten, but another choice of orbitals often changes a share by 10 to 60% of itself, and typically moves a centre by 0.1 eV, or by 0.3 for an early metal's d and 0.7 for a metal's p."}, "notes": ["Our DFT code projects the states on free atoms' orbitals, made orthogonal by Löwdin's method, and our own script averages over energy, so counts and shares are approximate.", "A shell's centre is the mean energy of the middle 80% of its filled states, over all its element's atoms, and its marks are the means around their 10% and 90% points. Its count includes its share of the bonds, so a formally empty shell has one too.", "What a shell has below the lowest energy that is counted, as in the 2s bands of N, O and F, is left out, so its count can be short.", "Energies are from the valence-band top, and states are counted down to −12 eV. A shell may have gaps between its marks, so its centre is a mean and needn't be a level. Weight in a distant band can pull a mark far out, and the centre too.", "The shares of the highest filled and the lowest empty state are means over any states that are degenerate with them. Those within 0.3 eV can differ, since a flatter band nearby can outweigh that state.", "These states are calculated without spin–orbit coupling, which would split I 5p.", "The remaining notes are on the crystal's structure and ground state.", "r²SCAN+rVV10 puts Cu's and Ag's filled d levels too high, so such a compound's gap is typically 1 to 2 eV too narrow, and can close.", "With spin–orbit coupling a gap in r²SCAN+rVV10 is usually too narrow, so it needn't be nearer the real one than the gap without."], "caution": "Some of these results are doubtful; see the notes after them.", "structure": {"cell": {"a": 6.255, "b": 11.862, "c": 8.95}, "sites": [["Ag", "8e", 0.25, 0.1847, 0.25], ["Ag", "8f", 0, 0.1356, 0.6001], ["I", "8f", 0, 0.1472, 0.932], ["F", "8f", 0, 0.0576, 0.3511]], "relaxed_in": "r²SCAN+rVV10", "starting_structure": "a calculated one from the Alexandria database"}, "values": {"filled_shells": {"Ag 4d": {"electrons_per_atom": 9.9, "centre_eV": -2.77, "lower_mark_eV": -4.4, "upper_mark_eV": -1.4}, "I 5p": {"electrons_per_atom": 5.3, "centre_eV": -2.7, "lower_mark_eV": -4.9, "upper_mark_eV": -0.4}, "F 2p": {"electrons_per_atom": 5.7, "centre_eV": -3.78, "lower_mark_eV": -5.2, "upper_mark_eV": -1.4}}, "shares_within_0.3_eV_of_the_valence_band_top_percent": {"I 5p": 52, "Ag 4d": 36, "F 2p": 9, "the rest": 2}, "shares_within_0.3_eV_of_the_conduction_band_bottom_percent": {"I 5p": 16, "Ag 4d": 4, "F 2p": 2, "the rest": 78}, "shares_of_the_highest_filled_state_percent": {"I 5p": 61, "Ag 4d": 34, "F 2p": 5, "the rest": 1}, "shares_of_the_lowest_empty_state_percent": {"I 5p": 12, "Ag 4d": 5, "F 2p": 1, "the rest": 82}}, "ground_state": {"method": "r²SCAN+rVV10", "program": "our DFT code", "energy_above_hull_meV_per_atom": 29, "magnetic_order": "none"}, "notes_on_the_results": {"notes": ["The rest of the states lies in shells that aren't named, such as most elements' outer s, or in no orbital, as between the atoms. At the conduction-band bottom it is so large that the named shells are a poor description. Most metals' empty p shells aren't projected on, so their neighbours' counts and shares take in part of that weight.", "The remaining notes are on the crystal's structure and ground state.", "The crystal's relaxation moved far from the starting structure.", "The crystal's strongest bonds, judged by their lengths, formed layers before its relaxation, and now form a three-dimensional network.", "The crystal lies 29 meV per atom above another structure of this formula, one built by analogy with a form of K₂IF, in space group P2_1/m."]}, "run_times": {"this_property": ["Our DFT code, r²SCAN+rVV10 single point with density of states (16 atoms, 75 k-points, 700-point k-mesh for the density of states): 25 s on 16 vCPUs (AMD EPYC)."]}}